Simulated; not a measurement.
{"what": "Modifying a surface, as before an etch: added Cl, on bare Pt(110)", "coverage": "12 Cl atoms in the cell, which is 13.8 per nm², or 3/2 for each (1×1) cell of the unreconstructed face", "series": "The coverage changes, through 1, 2, 4, 6, 8, 12 and 16 in the cell.", "method": "Plane-wave PAW DFT in our DFT code, with a smooth cutoff centred on 570 eV, a shifted 3×4 mesh, a dipole correction, and Gaussian smearing of 0.2 eV, extrapolated to zero. Slabs and gases were relaxed in r²SCAN+rVV10. RPBE and rev-vdW-DF2 are single points on the r²SCAN+rVV10 structures and lattice, and of those only rev-vdW-DF2 has dispersion. The cell keeps the untreated lattice, so a modified layer can be strained. Energies have no zero-point, thermal or spin–orbit terms, and none is a barrier. Each slab's energy had a search for lower electronic states, spin-polarised ones included. Each gas is the lowest of a few shapes, in each functional's own lowest spin, which needn't be the measured ground state.", "starting_surface": "Pt₆₄, over 87.2 Å². The slab was cut from the bulk crystal, with 8 atomic layers. The lowest 3 are held at the bulk's places. It lacks any reconstruction that needs a larger cell or another number of atoms, which the real clean face can have.", "search": "Basin hopping with short anneals, on the learned potentials PET-MAD-XS and PET-MAD-S (1.6), which have no spin, tried 17,078 structures, with the added atoms on the surface, in its bonds and beneath it. From the lowest, 200 more were tried on another learned potential. The lowest structures on like materials were also tried here, first on a learned potential. The surface's own atoms could move, but none was added or lost. A structure didn't count if a molecule had come off, if two like added atoms had bonded, if one lay among the held atoms, or if it stood over 6 Å above the starting top. DFT calculated 20 of them and relaxed 14, with PET-MAD-S choosing the optimiser's steps. The lowest in this cell needn't be the real surface's form, nor one that it can reach.", "known_errors": "This kind's check against measurements passed for structures, and missed for energies and levels. In r²SCAN+rVV10, 25 bond lengths of adatoms on metals, Si and Ge were off by a mean 1.3% (0.03 Å), and the commonest site was right in all 30 layers, though for I on Ni(100) the lowest structure was a rebuilt one, and not the measured overlayer. It overbound H, O, Cl and I on metals by a mean 12% of the bond to the free atom (0.41 eV in 14 cases, against a mark of 8%), and by 28% in the four with a halogen. On those 14, rev-vdW-DF2 erred by 12% and RPBE by 5%. They take the lowest calculated coverage, which can be below the measured one. In r²SCAN+rVV10, eight changes of a work function, ionisation energy or electron affinity were off by a mean 38% (0.51 eV, against a mark of 25%), and 11 of 12 measured signs were right. The largest error was 87% (2.6 eV), for O on diamond, where the search found a rebuilt layer that the real surface needn't have. Against nine measured enthalpies of reactions among main-group gases, the bare electronic energies were off by a mean 2% (0.16 eV) in r²SCAN+rVV10, 8% in RPBE, 5% in rev-vdW-DF2 and 2% in HSE06. Against four of tungsten's fluorides, which also lack spin–orbit coupling, r²SCAN+rVV10 overbound by a mean 7% (0.9 eV). Removal energies haven't been checked against measurements, and aren't etch rates. They can jump by several eV between coverages, with how well the hole heals. Of about 1,600 whose remaining atoms another calculation also reached, a fifth were over 10% lower with the rest in its lowest known form. RPBE's removal energies can be far below the others'. In one test each on Si, TiN and HfO₂, relaxing the slabs in RPBE at its own volume raised them by 1, 5 and 19% (up to 0.65 eV), which closed under a fifth of that difference. A second search, twice as hard and from another seed, ended over 0.05 eV a cell above or below the first in 3 of 78 plain overlayers, and in 33 of 76 rebuilt layers. Those 33 differed by a median 3% of the mean reaction energy (0.04 eV), and four by over 10%. On the same structures and one k-point, VASP differed from our DFT code by a mean 0.7% in both 173 reaction energies (0.01 eV) and 100 removal energies (0.03 eV). Lower structures can still have been missed. A rebuilt layer's shift of levels depends on the structure that its search ended in, which all the methods share. In 76 such layers a second search moved it by a mean 22% (0.24 eV) in r²SCAN+rVV10, and by up to 2 eV, with a change of sign. It moved 78 plain overlayers' shifts by a mean 4%, and seven of those by 0.05 to 0.5 eV.", "doubts": ["Some of these results are doubtful; see the notes after them."], "lowest_structure_in_r²SCAN+rVV10": "Back bonds broken in the cell: 11. Added atoms that lie beneath a neighbour: 3. Atoms other than H, N, O, S and halogens that lie over 1.2 Å from the starting places that they best match: 2 Pt (up to 5.3 Å; 1 lifted by over 1.5 Å, and at most 3.7). New bonds among the surface's own atoms: 1 Pt–Pt.", "reaction_energies_eV (negative is downhill)": [{"reaction": "1/2 Cl₂(g) → Cl(surface)", "mean_from_the_starting_surface": {"r²SCAN+rVV10": -1.42, "RPBE": -0.82, "rev-vdW-DF2": -1.25}, "methods_on_its_sign": "they agree", "mean_from_8_to_12_in_the_cell": {"r²SCAN+rVV10": -0.79, "RPBE": -0.33, "rev-vdW-DF2": -0.61}}, {"reaction": "Cl(g) → Cl(surface)", "mean_from_the_starting_surface": {"r²SCAN+rVV10": -2.73, "RPBE": -2.11, "rev-vdW-DF2": -2.66}, "methods_on_its_sign": "they agree"}, {"reaction": "HCl(g) → Cl(surface) + 1/2 H₂(g)", "mean_from_the_starting_surface": {"r²SCAN+rVV10": -0.46, "RPBE": 0.09, "rev-vdW-DF2": -0.39}, "methods_on_its_sign": "they disagree, though the two with dispersion agree"}], "taking_off_an_atom": {"about": "The energy to take one atom of the surface into the gas, alone or with ligands from within 5 Å. PET-MAD-S ranked up to 12 unlike atoms that have enough within that reach, mostly with only their own and the nearest others, and DFT relaxed what the easiest of those left behind. That had no further search, so each value is an upper bound on its reaction's energy in this cell. A lone atom was taken from a modified site. Bonds and moves are net changes, since a like atom can drop into the hole. Only these products were tried.", "from_this_surface": [{"leaves_as": "PtCl₃(g)", "its_unpaired_electrons_in_r²SCAN+rVV10": 1, "energy_eV": {"r²SCAN+rVV10": 2.92, "RPBE": 1.26, "rev-vdW-DF2": 2.6}, "methods_on_the_sign": "they agree", "bonds_cut": {"Pt–Cl": 3}, "its_ligands": "It had 3 of its 3 ligands already.", "atoms_tried": 6, "largest_move_of_the_rest_Å": 0.24, "doubts": ["Some of these results are doubtful; see the notes after them."], "notes_on_the_results": {"doubts": ["In r²SCAN+rVV10 the program warned of: unconfirmed nonmagnetic state."]}}, {"leaves_as": "PtCl₂(g)", "its_unpaired_electrons_in_r²SCAN+rVV10": 2, "energy_eV": {"r²SCAN+rVV10": 3.79, "RPBE": 0.96, "rev-vdW-DF2": 3.38}, "methods_on_the_sign": "they agree", "bonds_cut": {"Pt–Pt": 6, "Pt–Cl": 2}, "its_ligands": "It had 2 of its 2 ligands already.", "atoms_tried": 6, "largest_move_of_the_rest_Å": 0.43, "doubts": ["Some of these results are doubtful; see the notes after them."], "notes_on_the_results": {"doubts": ["In r²SCAN+rVV10 the program warned of: unconfirmed nonmagnetic state."]}}, {"leaves_as": "PtCl₄(g)", "its_unpaired_electrons_in_r²SCAN+rVV10": 2, "energy_eV": {"r²SCAN+rVV10": 2.89, "RPBE": 0.77, "rev-vdW-DF2": 2.53}, "methods_on_the_sign": "they agree", "bonds_cut": {"Pt–Cl": 3}, "its_ligands": "It had 4 of its 4 ligands already.", "atoms_tried": 6, "largest_move_of_the_rest_Å": 1.65, "doubts": ["Some of these results are doubtful; see the notes after them."], "notes_on_the_results": {"doubts": ["In r²SCAN+rVV10 the program warned of: unconfirmed nonmagnetic state."]}}], "from_the_starting_surface": [{"leaves_as": "Pt(g)", "its_unpaired_electrons_in_r²SCAN+rVV10": 2, "energy_eV": {"r²SCAN+rVV10": 6.12, "RPBE": 4.68, "rev-vdW-DF2": 5.86}, "methods_on_the_sign": "they agree", "bonds_cut": {"Pt–Pt": 7}, "atoms_tried": 3, "largest_move_of_the_rest_Å": 0.16, "doubts": ["Some of these results are doubtful; see the notes after them."], "notes_on_the_results": {"doubts": ["It's magnetic in r²SCAN+rVV10 (15.1 μB over all atoms) but hardly or not at all in RPBE, so that may be r²SCAN's known excess of magnetism.", "In r²SCAN+rVV10 the program warned of: unconfirmed state.", "In RPBE the program warned of: unconfirmed state.", "In rev-vdW-DF2 the program warned of: unconfirmed state."]}}]}, "the_modified_layer": {"about": "All in r²SCAN+rVV10, as means over each group. For the surface's own atoms, two numbers are the values before and after the modification. Bonds are judged by distance. A back bond joins two of the starting surface's atoms, other than H and terminal groups, and counts as broken once it's 25% longer or another atom has gone into it. ICOHP (more negative for a stronger covalent bond, and not a bond energy) and the bond order ICOBI come from our DFT code's own, still provisional projection, and compare only between bonds of the same elements. Bader's charges are left out where their basins are in doubt. Löwdin's depend on the projection, and show only trends.", "added_atoms": [{"atoms": "5 Cl, bonded to 2 Pt", "height_over_those_Å": 1.39, "Bader_charge_e": -0.26, "Löwdin_charge_e": -0.18, "Cl–Pt": {"length_Å": 2.378, "range_Å": [2.28, 2.55], "ICOHP_eV": -2.34, "ICOBI": 0.35}}, {"atoms": "4 Cl, bonded to 1 Pt", "height_over_those_Å": 1.32, "Bader_charge_e": -0.32, "Löwdin_charge_e": -0.29, "Cl–Pt": {"length_Å": 2.29, "ICOHP_eV": -3.16, "ICOBI": 0.56}}, {"atoms": "3 Cl, bonded to 2 Pt, with at least one of those over 0.6 Å above it", "height_over_those_Å": 0.38, "Bader_charge_e": -0.28, "Löwdin_charge_e": -0.17, "Cl–Pt": {"length_Å": 2.341, "range_Å": [2.31, 2.38], "ICOHP_eV": -2.55, "ICOBI": 0.37}}], "lowest_and_highest_added_atom_over_the_starting_top_Å": [0.81, 5.48], "mean_distance_to_the_nearest_like_added_atom_Å": {"Cl": 3.17}, "the_surface's_atoms": [{"atoms": "6 Pt, bonded to 1 Cl of the added atoms", "rise_Å": -0.01, "Bader_charge_e": [-0.02, 0.17], "change_of_Löwdin_charge_e": 0.16, "size_of_the_Hirshfeld_moment_μB": [0.31, 0], "back_bonds_an_atom": {"before": 8.3, "kept": 7.8, "broken": 0.5, "new": {"Pt": 0.2}}, "kept_back_bonds": {"to": "Pt", "length_Å": [2.736, 2.76], "ICOHP_eV": [-1.16, -1.11], "ICOBI": [0.195, 0.179]}}, {"atoms": "2 Pt, bonded to 2 Cl of the added atoms", "rise_Å": 0.11, "Bader_charge_e": [-0.03, 0.31], "change_of_Löwdin_charge_e": 0.31, "size_of_the_Hirshfeld_moment_μB": [0.37, 0], "back_bonds_an_atom": {"before": 7.0, "kept": 6.5, "broken": 0.5}, "kept_back_bonds": {"to": "Pt", "length_Å": [2.7, 2.779], "ICOHP_eV": [-1.25, -1.08], "ICOBI": [0.222, 0.189]}}, {"atoms": "1 Pt, bonded to 4 Cl of the added atoms", "rise_Å": 1.46, "Bader_charge_e": [-0.03, 0.61], "change_of_Löwdin_charge_e": 0.52, "size_of_the_Hirshfeld_moment_μB": [0.37, 0], "back_bonds_an_atom": {"before": 7.0, "kept": 2.0, "broken": 5.0, "new": {"Pt": 1.0}}, "kept_back_bonds": {"to": "Pt", "length_Å": [2.727, 2.904], "ICOHP_eV": [-1.25, -0.86], "ICOBI": [0.217, 0.179]}}, {"atoms": "1 lifted Pt, bonded to 6 Cl of the added atoms", "rise_Å": 3.71, "Bader_charge_e": [-0.03, 1.06], "change_of_Löwdin_charge_e": 0.93, "size_of_the_Hirshfeld_moment_μB": [0.37, 0], "back_bonds_an_atom": {"before": 7.0, "kept": 0.0, "broken": 7.0}}], "broken_back_bonds_in_the_cell": 11, "the_cell's_net_and_summed_absolute_moments_μB": {"before": [19.29, 19.3]}}, "levels_eV": {"work_function_before_and_after": {"r²SCAN+rVV10": [5.34, 7.41], "RPBE": [5.12, 7.07], "rev-vdW-DF2": [5.57, 7.29]}, "its_change": {"r²SCAN+rVV10": 2.07, "RPBE": 1.95, "rev-vdW-DF2": 1.72}}, "other_structures": {"others_that_r²SCAN+rVV10_relaxed_to_within_0.01_to_0.2_eV_a_cell": 4, "some_with_other_sites_or_bonds (which needn't be the next lowest)": [{"r²SCAN+rVV10_energy_above_this_one_eV_a_cell": 0.19, "added_atoms": "5 Cl bonded to 1 Pt; 3 Cl bonded to 2 Pt; 3 Cl bonded to 2 Pt, with at least one of those over 0.6 Å above it; 1 Cl bonded to 3 Pt, with at least one of those over 0.6 Å above it. Broken bonds of the surface's own: 15. New ones: 2."}]}, "structure": {"about": "Relaxed in r²SCAN+rVV10, in Cartesian Å, and without its 39 deepest atoms.", "cell": [[11.102, 0.0, 0.0], [0.0, 7.851, 0.0], [0.0, 0.0, 29.0]], "added": ["Cl 7.90 0.39 17.09", "Cl 5.08 6.63 16.67", "Cl 7.84 5.38 15.51", "Cl 5.71 1.68 15.20", "Cl 8.48 0.39 13.92", "Cl 3.33 4.04 13.83", "Cl 3.02 0.68 13.73", "Cl 0.48 6.71 13.66", "Cl 5.62 6.41 13.49", "Cl 0.02 2.05 13.29", "Cl 9.29 4.85 12.51", "Cl 6.61 3.26 12.41"], "others": ["Pt 6.75 7.38 15.31", "Pt 4.75 2.06 13.06", "Pt 0.08 0.06 11.73", "Pt 0.10 3.70 11.71", "Pt 5.58 7.82 11.65", "Pt 8.31 0.06 11.62", "Pt 2.85 3.99 11.60", "Pt 2.81 7.82 11.53", "Pt 9.65 5.87 10.43", "Pt 1.33 5.85 10.42", "Pt 6.95 2.07 10.41", "Pt 4.21 2.00 10.39", "Pt 4.21 5.85 10.31", "Pt 9.73 1.96 10.31", "Pt 6.92 5.89 10.30", "Pt 1.43 1.97 10.26", "Pt 8.33 3.94 9.03", "Pt 5.56 3.94 9.03", "Pt 8.32 0.06 8.99", "Pt 2.76 3.96 8.98", "Pt 11.07 3.93 8.96", "Pt 0.00 7.80 8.96", "Pt 5.51 0.03 8.93", "Pt 2.75 7.82 8.91", "Pt 9.68 5.88 7.61"]}, "notes_on_the_results": {"doubts": ["In r²SCAN+rVV10 the program warned of: unconfirmed nonmagnetic state.", "Of the starting surface: It's magnetic in r²SCAN+rVV10 (19.3 μB over all atoms) but hardly or not at all in RPBE, so that may be r²SCAN's known excess of magnetism.", "Of the starting surface: In r²SCAN+rVV10 the program warned of: unconfirmed state.", "Of the starting surface: In RPBE the program warned of: unconfirmed state.", "Of the starting surface: In rev-vdW-DF2 the program warned of: unconfirmed state."]}, "run_times": ["r²SCAN+rVV10 relaxation of the starting surface in our DFT code, with other functionals' single points (64 atoms): 4,188 s on 16 vCPUs (AMD EPYC).", "r²SCAN+rVV10 relaxations of a gas in our DFT code, with other functionals' single points, 8 runs (1 to 5 atoms): 29 to 3,098 s each on 8 vCPUs (AMD EPYC, Intel Xeon).", "relaxations with the treatment undone, on the learned potential PET-MAD-S (1.6): 26 s on 32 vCPUs (AMD EPYC).", "r²SCAN+rVV10 relaxations of the surfaces that products leave behind, in our DFT code, with other functionals' single points, 2 runs (63 to 72 atoms): 1,064 to 5,837 s each on 32 vCPUs (AMD EPYC).", "basin hopping on the learned potentials PET-MAD-XS and PET-MAD-S (1.6), 2 runs (76 atoms): 1,849 to 1,956 s each on 16 vCPUs (AMD EPYC, Intel Xeon).", "random changes to structures, with no calculation: 6 s on 4 vCPUs (Intel Xeon).", "relaxations with a learned potential, and not DFT, 2 runs (76 atoms): 1 to 29 s each on one shared H100.", "r²SCAN+rVV10 relaxations of a coverage's candidates in our DFT code, with other functionals' single points (76 atoms): 14,093 s on 32 vCPUs (AMD EPYC).", "a look for atoms to remove, on the learned potential PET-MAD-S (1.6): 83 s on 32 vCPUs (AMD EPYC 9755)."]}